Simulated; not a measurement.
{"material": "amorphous SiO₂/largely crystalline HfO₂ with an oxide layer of 50% Lu and 50% Tl", "family": "dipole layers between amorphous silica and largely crystalline hafnia", "design": {"dopant": "Tl", "codopant": "Lu", "share": 50}, "added_cations_1e14_per_cm2": {"Lu": 3.63, "Tl": 3.63}, "method": "Learned potentials made this structure. NEP89 quenched the two films, and PET-MAD relaxed them, and then, with every mass set to 25 u, melted the middle of the stack at 5000 K, held it at 3200 K for 4.5 ps, cooled it to 1400 K in 9 ps and then to 100 K, and relaxed it. r²SCAN at 500 eV (PAW, Γ point, dipole correction) then relaxed it for up to 12 steps, towards 0.12 eV/Å. Atoms tagged 0 stayed where the potentials put them, and those tagged 2 moved as one body. The undoped stacks' and crystalline oxides' values were calculated beforehand in the DFT code, with the same PAW files. A threshold shift is the vacuum step of a blank, which is the same stack with a layer of HfO₂, less this stack's.", "check_against_measurements": "This method missed its check: for six elements, differences between mean shifts were 0.32 V off, where 0.25 was allowed and predicting no change gives 0.44. That supports a large change's direction, and not its size. The other quantities are unchecked. No measured shift was compared for Lu. No measured shift was compared for Tl.", "limits": "There is no silicon channel, gate metal or fixed charge, and the layer was put at the interface by hand. The potentials have no explicit long-range electrostatics. PET-MAD's energies favour large dipoles more than r²SCAN's do, so it probably exaggerates differences between layers. The slab's free faces can set its gap. The melt's height is fixed by an assumed volume for each oxide, which the added thickness mostly repeats.", "note": "This is one small glass. Its step scatters from glass to glass by 0.6 to 1.2 V, depending on the layer, so only the mean of many is a prediction. A state's shares are as the DFT code divides it among the atoms, and another division would give other shares.", "zero_of_the_shifts": "The blank only adds HfO₂ to HfO₂, which should shift nothing, yet its vacuum step lies 0.26 ± 0.05 V from that of the stack with no layer, for an unknown cause. So the zero of these shifts is unsure by about that much, and those from the blank were mostly more negative than the measured ones.", "threshold_shift_of_all_cells_V": {"mean": -0.734, "standard_error": 0.084, "cells": 125, "mean_from_the_stack_with_no_layer": -0.454}, "r2SCAN": {"vacuum_step_hafnia_less_silica_eV": -0.171, "slab_gap_eV": 3.645, "highest_filled_state_shares": {"O": 0.61, "Si": 0.0, "Hf": 0.04, "Lu": 0.02, "Tl": 0.32}, "lowest_empty_state_shares": {"O": 0.45, "Si": 0.08, "Hf": 0.05, "Lu": 0.02, "Tl": 0.4}, "threshold_shift_V": -1.378, "largest_force_left_eV_per_angstrom": 1.003, "dopants": {"Lu": {"effective_coordination_number": 5.5, "oxygen_bond_angstrom": 2.232, "share_of_its_oxygens_on_Si": 0.33, "share_of_its_oxygens_on_Hf": 0.81}, "Tl": {"effective_coordination_number": 3.66, "oxygen_bond_angstrom": 2.58, "share_of_its_oxygens_on_Si": 0.39, "share_of_its_oxygens_on_Hf": 0.78}}, "Si_O_Si_bridges": 43, "oxygens_on_one_Si": 10, "O_O_bonds": 0}, "structure_from_the_learned_potentials": {"cell_angstrom": [10.5, 10.5, 29.0], "elements": "O O Si O O O O O O O Si O O O Si Si O O Si Si O O Si Si O O Si O Si Si O Si Si Si Si Si O Si Si O Si O Si O O O O O Si O O O O O O Si O O O O O O O Si O O Si O O O O O Hf O O Hf O O O O O Hf Hf Hf O Hf O O O O Hf O O O Hf O O Hf Hf O O O O O O O Hf O O O Hf Hf Hf O O O O O O O O Hf O O O Hf Hf Hf O Hf O Hf O O Hf O O O O Hf Hf Hf O O Lu O O O Lu Tl O Lu O Tl Tl O O Tl O Lu", "tags": "0101110100101101000010010111110001110000000001010000111101111101111110002112122122111122222122111122112112122111211221212211211212222112112212211111111111111111", "positions_angstrom": [[8.918, 8.432, 8.333], [1.14, 8.594, 12.652], [9.775, 1.052, 7.1], [7.807, 10.053, 10.093], [9.615, 8.256, 10.901], [5.529, 0.36, 11.064], [4.837, 8.443, 7.931], [7.096, 2.556, 17.817], [6.283, 1.078, 8.547], [0.777, 1.049, 6.512], [6.285, 6.32, 10.88], [5.702, 6.305, 5.503], [0.914, 9.953, 10.385], [4.989, 6.524, 9.907], [7.134, 6.383, 6.375], [0.718, 8.414, 11.091], [3.78, 4.45, 5.248], [2.109, 9.531, 5.387], [1.842, 8.138, 6.229], [5.511, 2.351, 7.901], [8.312, 8.985, 15.679], [2.535, 3.349, 7.202], [4.111, 5.93, 5.899], [8.004, 3.719, 10.371], [6.579, 3.515, 7.679], [1.352, 7.021, 10.43], [0.618, 0.994, 9.891], [3.195, 6.012, 11.846], [9.416, 10.169, 15.401], [8.404, 8.554, 9.876], [4.159, 5.885, 7.523], [8.142, 3.76, 7.401], [2.794, 3.078, 8.771], [7.394, 7.948, 16.529], [2.045, 5.542, 10.806], [0.076, 3.336, 12.037], [8.94, 2.442, 6.8], [2.239, 0.499, 6.085], [9.228, 8.556, 6.743], [8.087, 7.658, 5.973], [5.133, 6.892, 8.366], [8.111, 5.044, 6.376], [3.501, 2.99, 5.937], [4.367, 2.756, 8.97], [4.866, 2.257, 6.427], [0.306, 1.814, 11.322], [2.849, 6.98, 5.58], [6.893, 4.835, 10.721], [3.508, 9.333, 8.261], [3.264, 0.193, 7.367], [6.653, 6.576, 7.917], [2.259, 8.384, 7.798], [7.315, 7.477, 10.413], [1.032, 4.565, 11.627], [3.665, 7.297, 14.089], [4.093, 10.064, 11.27], [0.204, 7.961, 6.285], [2.489, 4.515, 9.586], [7.41, 2.202, 10.526], [5.1, 5.349, 16.189], [5.691, 6.481, 12.378], [4.335, 8.58, 11.89], [8.663, 4.085, 8.912], [6.747, 0.773, 10.077], [3.527, 9.783, 9.776], [9.098, 3.812, 11.557], [4.172, 7.11, 12.591], [1.864, 1.857, 9.301], [0.156, 3.046, 13.617], [9.102, 10.183, 6.49], [2.8, 1.732, 5.155], [9.939, 0.973, 8.719], [10.446, 8.048, 23.419], [4.861, 8.143, 18.877], [8.568, 5.342, 20.129], [6.946, 2.8, 23.421], [0.434, 9.685, 15.786], [1.699, 4.093, 23.793], [3.446, 1.325, 22.031], [3.319, 2.837, 18.276], [10.444, 9.299, 21.835], [3.446, 2.799, 23.419], [6.659, 9.153, 19.618], [0.117, 9.323, 19.705], [3.22, 0.076, 17.886], [6.729, 4.052, 16.42], [8.696, 1.654, 23.845], [3.446, 6.576, 22.033], [6.947, 6.575, 22.033], [8.694, 9.343, 23.793], [8.696, 5.463, 22.32], [0.001, 5.275, 17.527], [10.447, 6.577, 22.029], [1.695, 1.652, 23.843], [0.076, 4.226, 15.401], [3.369, 5.463, 18.113], [6.761, 10.498, 18.175], [1.502, 6.409, 18.483], [3.446, 8.049, 23.42], [5.195, 1.653, 23.845], [1.702, 0.034, 20.26], [10.169, 7.527, 18.846], [10.445, 1.326, 22.032], [8.918, 0.939, 16.283], [3.104, 0.393, 12.198], [5.196, 6.903, 23.845], [1.57, 0.692, 16.762], [6.945, 9.298, 21.837], [10.445, 4.05, 21.839], [2.462, 0.544, 14.99], [3.382, 9.495, 19.622], [8.489, 1.039, 18.291], [6.947, 8.048, 23.42], [7.035, 5.007, 18.152], [10.494, 0.224, 18.257], [5.192, 4.093, 23.794], [8.692, 4.095, 23.795], [1.212, 2.618, 16.393], [6.946, 1.326, 22.033], [8.52, 3.853, 15.552], [8.698, 6.902, 23.845], [5.196, 0.212, 22.32], [8.624, 10.045, 19.994], [1.846, 5.287, 20.132], [3.446, 4.049, 21.835], [7.086, 3.756, 19.765], [8.786, 6.127, 18.279], [1.694, 0.213, 22.318], [5.32, 2.76, 19.828], [5.196, 5.463, 22.321], [5.195, 9.343, 23.793], [8.694, 0.214, 22.32], [6.945, 4.048, 21.837], [7.616, 7.962, 18.202], [3.723, 4.179, 19.75], [1.694, 9.343, 23.791], [2.477, 7.447, 16.809], [5.281, 5.279, 20.246], [3.446, 9.297, 21.836], [10.446, 2.799, 23.421], [4.423, 7.015, 17.1], [1.695, 5.463, 22.321], [1.694, 6.903, 23.845], [5.17, 2.681, 16.15], [1.677, 7.065, 14.789], [1.996, 5.037, 15.359], [7.99, 6.465, 16.281], [5.836, 8.16, 16.215], [5.079, 1.546, 18.097], [4.761, 0.024, 14.516], [10.36, 5.995, 14.498], [3.353, 3.854, 16.419], [9.553, 0.104, 13.844], [8.469, 6.951, 13.546], [0.532, 2.889, 19.707], [5.141, 10.439, 20.179], [1.937, 8.116, 19.499], [7.899, 1.979, 13.802], [8.603, 2.386, 19.791], [1.236, 0.212, 13.295]]}, "structure_after_r2SCAN": {"cell_angstrom": [10.5, 10.5, 29.0], "elements": "O O Si O O O O O O O Si O O O Si Si O O Si Si O O Si Si O O Si O Si Si O Si Si Si Si Si O Si Si O Si O Si O O O O O Si O O O O O O Si O O O O O O O Si O O Si O O O O O Hf O O Hf O O O O O Hf Hf Hf O Hf O O O O Hf O O O Hf O O Hf Hf O O O O O O O Hf O O O Hf Hf Hf O O O O O O O O Hf O O O Hf Hf Hf O Hf O Hf O O Hf O O O O Hf Hf Hf O O Lu O O O Lu Tl O Lu O Tl Tl O O Tl O Lu", "tags": "0101110100101101000010010111110001110000000001010000111101111101111110002112122122111122222122111122112112122111211221212211211212222112112212211111111111111111", "positions_angstrom": [[8.918, 8.432, 8.333], [1.238, 8.559, 12.57], [9.775, 1.052, 7.1], [7.836, 10.072, 10.084], [9.642, 8.241, 10.874], [5.542, 0.346, 11.054], [4.837, 8.443, 7.931], [7.098, 2.474, 17.36], [6.283, 1.078, 8.547], [0.777, 1.049, 6.512], [6.31, 6.325, 10.849], [5.702, 6.305, 5.503], [0.952, 9.902, 10.258], [4.986, 6.499, 9.902], [7.134, 6.383, 6.375], [0.751, 8.411, 11.041], [3.78, 4.45, 5.248], [2.109, 9.531, 5.387], [1.842, 8.138, 6.229], [5.511, 2.351, 7.901], [8.581, 8.92, 15.378], [2.535, 3.349, 7.202], [4.111, 5.93, 5.899], [8.016, 3.713, 10.367], [6.579, 3.515, 7.679], [1.366, 7.001, 10.357], [0.655, 0.946, 9.827], [3.113, 6.086, 11.939], [9.493, 10.233, 14.985], [8.422, 8.571, 9.877], [4.159, 5.885, 7.523], [8.142, 3.76, 7.401], [2.794, 3.078, 8.771], [7.513, 7.904, 16.084], [2.054, 5.554, 10.79], [0.122, 3.275, 11.931], [8.94, 2.442, 6.8], [2.239, 0.499, 6.085], [9.228, 8.556, 6.743], [8.087, 7.658, 5.973], [5.133, 6.892, 8.366], [8.111, 5.044, 6.376], [3.501, 2.99, 5.937], [4.367, 2.756, 8.97], [4.866, 2.257, 6.427], [0.318, 1.788, 11.195], [2.849, 6.98, 5.58], [6.92, 4.842, 10.707], [3.508, 9.333, 8.261], [3.264, 0.193, 7.367], [6.653, 6.576, 7.917], [2.259, 8.384, 7.798], [7.289, 7.512, 10.357], [1.054, 4.535, 11.564], [3.832, 7.271, 14.131], [4.1, 10.071, 11.266], [0.204, 7.961, 6.285], [2.535, 4.522, 9.586], [7.398, 2.213, 10.498], [5.135, 5.185, 15.556], [5.691, 6.454, 12.334], [4.338, 8.594, 11.908], [8.663, 4.085, 8.912], [6.756, 0.771, 10.071], [3.552, 9.755, 9.775], [9.133, 3.779, 11.531], [4.234, 7.124, 12.585], [1.892, 1.829, 9.247], [0.322, 2.837, 13.455], [9.102, 10.183, 6.49], [2.8, 1.732, 5.155], [9.939, 0.973, 8.719], [10.472, 7.945, 22.872], [4.88, 8.063, 18.261], [8.58, 5.242, 19.613], [6.972, 2.697, 22.874], [0.651, 10.111, 15.22], [1.725, 3.99, 23.246], [3.472, 1.222, 21.485], [3.249, 2.646, 17.695], [10.47, 9.197, 21.288], [3.472, 2.696, 22.872], [6.646, 9.049, 19.09], [0.148, 9.232, 19.189], [3.331, -0.054, 17.404], [6.736, 3.919, 15.921], [8.722, 1.552, 23.299], [3.472, 6.473, 21.487], [6.973, 6.472, 21.486], [8.72, 9.24, 23.246], [8.722, 5.36, 21.774], [0.004, 5.209, 17.063], [10.473, 6.474, 21.483], [1.721, 1.55, 23.297], [0.056, 4.193, 15.127], [3.414, 5.366, 17.495], [6.792, 10.393, 17.654], [1.552, 6.346, 17.956], [3.472, 7.946, 22.874], [5.221, 1.55, 23.298], [1.742, -0.064, 19.691], [10.208, 7.466, 18.294], [10.471, 1.223, 21.486], [8.846, 0.958, 15.818], [3.087, 0.423, 12.133], [5.222, 6.8, 23.298], [1.677, 0.937, 16.613], [6.971, 9.196, 21.29], [10.471, 3.947, 21.292], [2.62, 1.282, 14.849], [3.434, 9.313, 19.082], [8.501, 0.963, 17.846], [6.973, 7.945, 22.873], [7.059, 4.939, 17.605], [10.486, 0.151, 17.746], [5.218, 3.991, 23.247], [8.718, 3.992, 23.248], [0.956, 2.741, 16.252], [6.972, 1.223, 21.486], [8.495, 3.823, 15.006], [8.724, 6.8, 23.299], [5.222, 0.11, 21.773], [8.645, 9.966, 19.48], [1.902, 5.171, 19.58], [3.472, 3.946, 21.288], [7.067, 3.691, 19.224], [8.809, 6.065, 17.811], [1.72, 0.11, 21.771], [5.292, 2.69, 19.292], [5.222, 5.36, 21.774], [5.221, 9.24, 23.247], [8.72, 0.111, 21.773], [6.971, 3.945, 21.29], [7.661, 7.871, 17.749], [3.724, 4.109, 19.168], [1.72, 9.241, 23.244], [2.368, 7.386, 16.325], [5.289, 5.183, 19.686], [3.472, 9.195, 21.289], [10.472, 2.696, 22.874], [4.405, 6.901, 16.282], [1.721, 5.36, 21.774], [1.72, 6.8, 23.298], [5.23, 2.509, 15.64], [1.628, 6.988, 14.3], [2.019, 4.931, 14.841], [8.12, 6.433, 15.81], [5.978, 8.077, 15.687], [5.1, 1.396, 17.659], [4.789, 0.202, 14.409], [10.37, 5.931, 14.094], [3.354, 3.641, 15.798], [9.519, 0.081, 13.401], [8.43, 6.669, 13.277], [0.52, 2.818, 19.246], [5.154, 10.347, 19.644], [1.944, 7.977, 19.071], [7.765, 1.804, 13.508], [8.611, 2.325, 19.319], [1.254, 0.473, 13.313]]}, "run_times": ["melt and quench of 2 cells with the learned potential PET-MAD, 64 runs (160 atoms): 1,968 to 5,215 s each on 4 vCPUs (AMD EPYC, Intel Xeon).", "r²SCAN relaxation, 125 runs (160 atoms): 128 to 1,288 s each on 16 vCPUs (AMD EPYC, Intel Xeon).", "HSE06 single point, 4 runs (160 atoms): 514 to 918 s each on 16 vCPUs (AMD EPYC, Intel Xeon)."]}